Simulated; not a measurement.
{"formula": "YMgCuGa", "space_group": "F-43m", "property": "plasma frequency and Fermi velocity", "method": {"name": "r²SCAN", "program": "The DFT code and BoltzTraP2 26.3.1", "known_error": "In our tests on 28 metals, its plasma frequencies missed the measured ones by 13% in the median and were mostly too high, most of all in the magnets Fe and FeSn, at 1.7 and 2.6 times the measured."}, "notes": ["BoltzTraP2 interpolated the bands from 104 irreducible k-points. The sums over the Fermi surface are at 300 K, without spin–orbit coupling. The plasma frequency is Drude's, unscreened. All electrons are taken to have one mean free path λ, which isn't calculated. Correlations that make electrons heavier are left out."], "structure": {"cell": {"a": 6.726}, "sites": [["Y", "4a", 0, 0, 0], ["Mg", "4b", 0.5, 0.5, 0.5], ["Cu", "4c", 0.25, 0.25, 0.25], ["Ga", "4d", 0.75, 0.75, 0.75]], "relaxed_in": "r²SCAN", "starting_structure": "a calculated one from the Alexandria database"}, "values": {"plasma_frequency_eV": 5.45, "rms_fermi_velocity_1e5_m_per_s": 8.37, "resistivity_times_mean_free_path_1e-16_ohm_m2": 14.0}, "ground_state": {"method": "r²SCAN", "program": "dft", "energy_above_hull_meV_per_atom": 87, "magnetic_order": "none"}, "notes_on_the_results": {"notes": ["On their own k-mesh, these sums have 0.31 states per eV and atom at the Fermi level."]}, "run_times": {"this_property": ["r²SCAN single point with band energies, 3 runs (4 atoms, 8×8×8 k-mesh): from 7 s (bands at 45 k-points) to 21 s (bands at 320 k-points) on 4 vCPUs (AMD EPYC), summing to 35 s.", "BoltzTraP2, band interpolation and Boltzmann transport, 2 runs (4 atoms, 2 bands): 7 s (45 irreducible k-points) and 8 s (104 irreducible k-points) on 4 vCPUs (AMD EPYC).", "Together these used 3.3 vCPU-minutes."]}}